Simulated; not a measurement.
{"material": "amorphous SiO₂/largely crystalline HfO₂ with an oxide layer of 75% Lu and 25% Ho", "family": "dipole layers between amorphous silica and largely crystalline hafnia", "design": {"dopant": "Ho", "codopant": "Lu", "share": 75}, "added_cations_1e14_per_cm2": {"Ho": 1.81, "Lu": 5.44}, "method": "Learned potentials made this structure. NEP89 quenched the two films, and PET-MAD relaxed them, and then, with every mass set to 25 u, melted the middle of the stack at 5000 K, held it at 3200 K for 4.5 ps, cooled it to 1400 K in 9 ps and then to 100 K, and relaxed it. r²SCAN in our DFT code at 500 eV (PAW, Γ point, dipole correction) then relaxed it for up to 12 steps, towards 0.12 eV/Å. Atoms tagged 0 stayed where the potentials put them, and those tagged 2 moved as one body. The undoped stacks' and crystalline oxides' values were calculated beforehand in our DFT code, with the same PAW files. A threshold shift is the vacuum step of a blank, which is the same stack with a layer of HfO₂, less this stack's. The learned potential is poor for open 4f shells, so it melted Y in place of Ho, and only the DFT relaxation tells the two apart. There Ho is trivalent, with its 4f electrons held in the core, so their levels are left out of the gap.", "check_against_measurements": "This method missed its check: for six elements, differences between mean shifts were 0.32 V off, where 0.25 was allowed and predicting no change gives 0.44. That supports a large change's direction, and not its size. The other quantities are unchecked. No measured shift was compared for Ho. No measured shift was compared for Lu.", "limits": "There is no silicon channel, gate metal or fixed charge, and the layer was put at the interface by hand. The potentials have no explicit long-range electrostatics. PET-MAD's energies favour large dipoles more than r²SCAN's do, so it probably exaggerates differences between layers. The slab's free faces can set its gap. The melt's height is fixed by an assumed volume for each oxide, which the added thickness mostly repeats.", "note": "This is one small glass. Its step scatters from glass to glass by 0.6 to 1.2 V, depending on the layer, so only the mean of many is a prediction. A state's shares are as our DFT code divides it among the atoms, and another division would give other shares.", "caution": "Some of these results are doubtful; see the notes after them.", "zero_of_the_shifts": "The blank only adds HfO₂ to HfO₂, which should shift nothing, yet its vacuum step lies 0.26 ± 0.05 V from that of the stack with no layer, for an unknown cause. So the zero of these shifts is unsure by about that much, and those from the blank were mostly more negative than the measured ones. This layer's mean shift is negative from the blank and positive from the stack with no layer, so the calculation doesn't show which way it moves a threshold.", "threshold_shift_of_all_cells_V": {"mean": -0.136, "standard_error": 0.077, "cells": 128, "mean_from_the_stack_with_no_layer": 0.129}, "r2SCAN": {"vacuum_step_hafnia_less_silica_eV": -1.941, "slab_gap_eV": 3.718, "highest_filled_state_shares": {"O": 0.89, "Si": 0.03, "Hf": 0.0, "Lu": 0.08, "Ho": 0.0}, "lowest_empty_state_shares": {"O": 0.43, "Si": 0.0, "Hf": 0.57, "Lu": 0.0, "Ho": 0.0}, "threshold_shift_V": 0.925, "largest_force_left_eV_per_angstrom": 0.064, "dopants": {"Ho": {"effective_coordination_number": 5.47, "oxygen_bond_angstrom": 2.276, "share_of_its_oxygens_on_Si": 0.69, "share_of_its_oxygens_on_Hf": 0.38}, "Lu": {"effective_coordination_number": 5.1, "oxygen_bond_angstrom": 2.192, "share_of_its_oxygens_on_Si": 0.57, "share_of_its_oxygens_on_Hf": 0.5}}, "Si_O_Si_bridges": 39, "oxygens_on_one_Si": 18, "O_O_bonds": 0}, "structure_from_the_learned_potentials": {"cell_angstrom": [10.5, 10.5, 29.0], "elements": "O Si O O O Si Si Si Si O O Si O O O O Si O O O O O O Si O Si O O O O O Si O O O O Si O O Si O O Si O Si Si O O O Si Si Si Si O Si Si O Si O O O Si Si O O O O O O O O O O Hf O O O Hf Hf Hf O O O Hf O O O O Hf Hf Hf Hf O Hf Hf O O O O O Hf Hf O O O Hf Hf Hf O O O O O O O Hf O O O O O O O Hf O O Hf Hf Hf O O Hf O O O O Hf O O O O O O Hf Lu Lu Lu Ho Lu O O O O O O O O O O Lu Lu O O Ho", "tags": "10011101111111000001100011010111011110101011100001010001110100000111000122221112212121111111212211222121222122221112111221121212211122112211221211111111111111111111", "positions_angstrom": [[4.154, 1.319, 12.22], [4.524, 10.298, 5.763], [1.972, 4.996, 6.309], [3.661, 0.056, 9.865], [0.863, 3.676, 8.898], [4.06, 6.111, 15.103], [3.104, 3.962, 6.879], [1.622, 9.032, 11.575], [6.264, 7.82, 10.17], [1.021, 8.63, 10.132], [7.296, 8.841, 10.903], [0.4, 8.684, 14.325], [2.711, 2.51, 14.039], [7.576, 4.382, 10.706], [4.598, 0.019, 7.401], [3.506, 0.895, 5.099], [0.924, 6.164, 6.774], [7.426, 4.479, 6.156], [9.435, 8.549, 8.473], [0.565, 8.626, 12.736], [5.498, 2.747, 14.049], [1.912, 10.171, 6.704], [0.801, 6.593, 8.343], [9.848, 1.529, 6.107], [10.481, 7.386, 15.16], [4.195, 1.807, 13.781], [3.828, 8.836, 5.538], [9.057, 1.743, 14.113], [4.62, 3.964, 6.212], [7.16, 10.414, 14.539], [2.63, 5.439, 15.536], [10.476, 7.618, 9.36], [3.237, 8.404, 8.057], [6.113, 3.093, 17.843], [4.091, 6.258, 13.481], [2.988, 8.202, 11.894], [3.122, 1.043, 11.003], [7.57, 10.186, 7.356], [5.113, 8.666, 13.397], [2.565, 8.672, 6.583], [8.872, 10.249, 12.401], [9.697, 3.078, 6.514], [8.622, 0.17, 13.93], [5.305, 7.109, 11.279], [4.357, 7.574, 12.501], [2.15, 1.126, 5.982], [9.974, 0.565, 7.42], [9.91, 5.659, 6.39], [6.497, 2.114, 6.743], [2.287, 3.895, 9.583], [7.138, 0.727, 6.172], [7.887, 10.358, 11.081], [8.919, 4.444, 6.862], [8.658, 4.427, 8.48], [4.135, 9.626, 8.685], [7.213, 4.967, 9.265], [5.42, 8.783, 9.204], [9.222, 3.2, 14.964], [6.092, 4.233, 8.358], [1.874, 0.168, 11.633], [2.488, 2.455, 6.878], [8.942, 10.105, 8.238], [6.124, 3.7, 6.815], [1.508, 7.546, 6.1], [8.492, 1.073, 5.328], [6.934, 6.571, 9.339], [8.734, 0.208, 9.729], [9.765, 6.656, 10.402], [3.309, 4.565, 8.344], [6.03, 0.002, 5.227], [0.724, 1.404, 5.25], [1.886, 4.705, 10.994], [3.625, 2.744, 22.083], [5.375, 3.86, 22.364], [0.129, 5.27, 21.882], [5.369, 5.231, 23.833], [9.305, 6.446, 19.758], [7.076, 3.009, 19.617], [7.424, 7.0, 20.106], [7.128, 1.277, 23.473], [7.126, 0.02, 21.892], [8.012, 4.056, 14.279], [1.874, 10.481, 23.845], [4.164, 2.586, 18.634], [7.123, 7.994, 22.074], [5.24, 3.487, 20.28], [0.001, 10.344, 18.938], [7.38, 7.853, 18.273], [0.08, 8.236, 19.611], [3.772, 9.712, 19.143], [0.131, 4.727, 19.591], [1.732, 3.714, 16.434], [3.614, 5.271, 21.882], [5.541, 7.2, 17.484], [8.879, 3.859, 22.367], [8.872, 5.234, 23.834], [1.895, 9.24, 20.262], [3.692, 7.403, 18.521], [8.881, 10.481, 23.844], [5.376, 10.482, 23.847], [5.373, 9.112, 22.374], [3.291, 5.735, 19.735], [3.622, 0.02, 21.89], [8.574, 2.95, 16.438], [0.128, 2.744, 22.085], [3.619, 6.522, 23.468], [1.876, 3.861, 22.37], [0.954, 1.013, 20.102], [0.127, 0.022, 21.886], [0.122, 7.996, 22.077], [5.379, 2.424, 23.893], [1.868, 7.674, 23.897], [5.867, 6.052, 19.231], [2.793, 1.187, 19.364], [3.35, 2.421, 16.8], [3.627, 1.275, 23.473], [3.4, 4.491, 18.252], [5.56, 8.892, 20.174], [6.766, 7.796, 15.78], [1.878, 2.424, 23.901], [5.374, 7.672, 23.895], [1.43, 6.53, 19.648], [9.959, 3.408, 12.016], [7.121, 6.524, 23.463], [0.594, 4.704, 17.657], [7.118, 5.27, 21.878], [5.598, 9.338, 15.15], [8.874, 9.112, 22.37], [0.128, 1.273, 23.474], [8.158, 10.183, 17.278], [4.083, 7.614, 15.791], [6.932, 10.01, 18.901], [7.13, 2.745, 22.08], [8.869, 7.674, 23.894], [8.703, 3.987, 20.213], [1.928, 4.086, 20.331], [1.872, 9.112, 22.371], [3.621, 7.995, 22.083], [0.073, 2.511, 19.23], [0.779, 1.862, 16.48], [1.872, 5.232, 23.844], [8.877, 2.425, 23.9], [7.902, 1.28, 19.33], [0.122, 6.526, 23.467], [6.417, 3.618, 15.757], [9.504, 1.361, 17.672], [1.322, 3.723, 12.855], [1.91, 7.646, 16.706], [8.745, 8.315, 16.454], [10.486, 7.992, 17.706], [5.234, 0.766, 19.002], [2.65, 9.648, 17.501], [5.31, 5.446, 15.941], [7.003, 1.141, 11.437], [8.634, 8.888, 20.258], [2.81, 2.463, 10.297], [5.362, 9.289, 17.465], [4.286, 0.515, 14.828], [0.23, 3.831, 14.808], [10.072, 4.61, 10.249], [2.396, 0.576, 15.988], [9.66, 9.729, 14.789], [1.734, 9.248, 15.032], [7.713, 2.97, 12.299]]}, "structure_after_r2SCAN": {"cell_angstrom": [10.5, 10.5, 29.0], "elements": "O Si O O O Si Si Si Si O O Si O O O O Si O O O O O O Si O Si O O O O O Si O O O O Si O O Si O O Si O Si Si O O O Si Si Si Si O Si Si O Si O O O Si Si O O O O O O O O O O Hf O O O Hf Hf Hf O O O Hf O O O O Hf Hf Hf Hf O Hf Hf O O O O O Hf Hf O O O Hf Hf Hf O O O O O O O Hf O O O O O O O Hf O O Hf Hf Hf O O Hf O O O O Hf O O O O O O Hf Lu Lu Lu Ho Lu O O O O O O O O O O Lu Lu O O Ho", "tags": "10011101111111000001100011010111011110101011100001010001110100000111000122221112212121111111212211222121222122221112111221121212211122112211221211111111111111111111", "positions_angstrom": [[4.299, 1.258, 12.084], [4.524, 10.298, 5.763], [1.972, 4.996, 6.309], [3.581, 0.173, 9.733], [0.867, 3.671, 8.877], [4.177, 6.16, 14.95], [3.104, 3.962, 6.879], [1.704, 9.02, 11.48], [6.34, 7.841, 10.105], [1.078, 8.685, 10.037], [7.371, 8.852, 10.842], [0.542, 8.671, 14.203], [2.885, 2.482, 13.889], [7.553, 4.466, 10.69], [4.598, 0.019, 7.401], [3.506, 0.895, 5.099], [0.924, 6.164, 6.774], [7.426, 4.479, 6.156], [9.435, 8.549, 8.473], [0.67, 8.536, 12.621], [5.671, 2.781, 13.829], [1.912, 10.171, 6.704], [0.801, 6.593, 8.343], [9.848, 1.529, 6.107], [10.618, 7.389, 15.051], [4.376, 1.812, 13.618], [3.828, 8.836, 5.538], [9.202, 1.771, 13.984], [4.62, 3.964, 6.212], [7.324, 10.424, 14.399], [2.754, 5.521, 15.41], [10.5, 7.657, 9.346], [3.237, 8.404, 8.057], [6.279, 3.182, 17.642], [4.179, 6.285, 13.334], [3.1, 8.222, 11.718], [3.139, 1.051, 10.983], [7.57, 10.186, 7.356], [5.2, 8.709, 13.239], [2.565, 8.672, 6.583], [9.021, 10.244, 12.288], [9.697, 3.078, 6.514], [8.786, 0.197, 13.807], [5.416, 7.065, 11.19], [4.451, 7.596, 12.365], [2.15, 1.126, 5.982], [9.974, 0.565, 7.42], [9.91, 5.659, 6.39], [6.497, 2.114, 6.743], [2.268, 3.951, 9.568], [7.138, 0.727, 6.172], [7.952, 10.368, 11.046], [8.919, 4.444, 6.862], [8.658, 4.427, 8.48], [4.135, 9.626, 8.685], [7.212, 5.006, 9.23], [5.42, 8.842, 9.252], [9.391, 3.246, 14.788], [6.092, 4.233, 8.358], [1.932, 0.154, 11.642], [2.488, 2.455, 6.878], [8.942, 10.105, 8.238], [6.124, 3.7, 6.815], [1.508, 7.546, 6.1], [8.492, 1.073, 5.328], [6.985, 6.62, 9.211], [8.766, 0.254, 9.697], [9.786, 6.738, 10.418], [3.309, 4.565, 8.344], [6.03, 0.002, 5.227], [0.724, 1.404, 5.25], [1.872, 4.845, 10.907], [3.799, 2.851, 21.862], [5.549, 3.968, 22.144], [0.302, 5.378, 21.662], [5.542, 5.339, 23.612], [9.462, 6.548, 19.57], [7.252, 3.091, 19.411], [7.569, 7.089, 19.912], [7.302, 1.385, 23.253], [7.3, 0.128, 21.671], [8.175, 4.111, 14.12], [2.048, 10.588, 23.625], [4.334, 2.663, 18.422], [7.297, 8.102, 21.854], [5.412, 3.562, 20.068], [0.173, 10.446, 18.779], [7.538, 7.872, 18.064], [0.248, 8.333, 19.42], [3.928, 9.789, 18.912], [0.297, 4.834, 19.357], [1.876, 3.781, 16.235], [3.788, 5.379, 21.662], [5.687, 7.25, 17.294], [9.053, 3.966, 22.146], [9.046, 5.341, 23.614], [2.081, 9.319, 20.053], [3.83, 7.496, 18.31], [9.055, 10.589, 23.623], [5.55, 10.589, 23.626], [5.547, 9.219, 22.154], [3.479, 5.82, 19.517], [3.796, 0.127, 21.67], [8.751, 3.024, 16.273], [0.302, 2.852, 21.864], [3.793, 6.63, 23.247], [2.05, 3.969, 22.15], [1.128, 1.146, 19.896], [0.301, 0.129, 21.666], [0.296, 8.103, 21.857], [5.553, 2.532, 23.673], [2.042, 7.782, 23.677], [5.957, 6.152, 19.09], [2.962, 1.278, 19.154], [3.497, 2.489, 16.607], [3.801, 1.382, 23.253], [3.573, 4.576, 18.044], [5.75, 8.97, 19.965], [6.909, 7.813, 15.59], [2.052, 2.531, 23.68], [5.547, 7.779, 23.675], [1.596, 6.619, 19.398], [9.973, 3.387, 11.872], [7.294, 6.632, 23.242], [0.74, 4.815, 17.425], [7.292, 5.378, 21.658], [5.748, 9.359, 14.985], [9.048, 9.22, 22.15], [0.302, 1.38, 23.254], [8.334, 10.22, 17.085], [4.225, 7.663, 15.628], [7.1, 10.088, 18.686], [7.304, 2.852, 21.859], [9.043, 7.781, 23.674], [8.873, 4.077, 19.992], [2.093, 4.186, 20.112], [2.045, 9.22, 22.15], [3.795, 8.102, 21.863], [0.244, 2.613, 18.996], [0.927, 1.906, 16.273], [2.046, 5.34, 23.624], [9.051, 2.532, 23.68], [8.058, 1.362, 19.105], [0.295, 6.633, 23.247], [6.575, 3.67, 15.567], [9.673, 1.404, 17.468], [1.423, 3.553, 12.584], [2.066, 7.696, 16.574], [8.894, 8.321, 16.274], [10.65, 8.115, 17.53], [5.399, 0.84, 18.759], [2.805, 9.725, 17.295], [5.435, 5.48, 15.76], [7.074, 1.136, 11.447], [8.785, 8.99, 20.04], [2.685, 2.553, 10.514], [5.528, 9.334, 17.261], [4.485, 0.563, 14.698], [0.403, 3.845, 14.587], [10.071, 4.694, 10.197], [2.541, 0.633, 15.764], [9.838, 9.76, 14.658], [1.895, 9.24, 14.87], [7.753, 3.004, 12.208]]}, "notes_on_the_results": {"known_limit": "Where our DFT code holds a lanthanide's 4f shell in the core, it uses pslibrary's PAW files with an added f projector. That projector was set by agreement with VASP, so a repeat in VASP isn't wholly independent. "}, "run_times": ["melt and quench of 2 cells with the learned potential PET-MAD, 64 runs (164 atoms): 2,231 to 6,120 s each on 4 vCPUs (AMD EPYC, Intel Xeon).", "r²SCAN relaxation in our DFT code, 128 runs (164 atoms): 119 to 1,340 s each on 16 vCPUs (AMD EPYC, Intel Xeon).", "HSE06 single point in our DFT code, 4 runs (164 atoms): 562 to 1,025 s each on 16 vCPUs (AMD EPYC, Intel Xeon)."]}